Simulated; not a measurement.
{"formula": "FrMnGaF6", "space_group": "Imma", "property": "refractive index and optical absorption", "method": {"name": "r²SCAN+U by independent particles, moved to HSE06's gap, without excitons, local fields, phonons or spin–orbit coupling", "program": "dft", "known_error": "We have no test on magnets, and in our tests on 54 other crystals with direct gaps over 1.2 eV, it missed the refractive index measured below the gap by 3% on average."}, "notes": ["In a magnet one shift for all transitions is crude, and those within an ion's own shell, which colour many such crystals, are missing.", "The onsets share the error of HSE06's gap. We have no test on such salts of divalent manganese, and in our tests on ten ionic halides without moments, to which it gave 4 to 6 eV, HSE06 was 1.1 to 2.6 eV narrower than the measured band gap.", "The remaining notes are on the crystal's structure and ground state.", "Nearly all the compounds of Fr from which the hull is built are copies of like elements' compounds, so a missing competing phase is likelier than usual.", "In our tests on five chlorides and bromides, the gap in r²SCAN with a U was up to 1.5 eV too narrow. We have tested no fluoride, whose gap may be several eV too narrow.", "r²SCAN+U can choose the wrong magnetic order, or give one to a crystal that really has none."], "values": {"refractive_index_at_long_wavelengths": 1.5, "electronic_permittivity": 2.26, "refractive_index_at_589_nm": 1.51, "refractive_index_at_589_nm_by_polarisation": {"along a": 1.51, "along b": 1.52, "along c": 1.51}, "birefringence_at_long_wavelengths": 0.004, "birefringence_at_589_nm": 0.004, "abbe_number": 76, "onset_of_direct_absorption_at_1_per_μm_eV": 5.6, "onset_above_band_gap_eV": 1.14, "onset_of_direct_absorption_at_10_per_μm_eV": 8.2, "direct_absorption_at_589_nm_per_μm": 0, "efficiency_of_an_ideal_solar_cell_0.5_μm_thick_by_direct_absorption_percent": 0.0}, "structure": {"cell": {"a": 7.429, "b": 7.517, "c": 10.513}, "sites": [["Fr", "4e", 0, 0.25, 0.6205], ["Mn", "4a", 0, 0, 0], ["Ga", "4c", 0.25, 0.25, 0.25], ["F", "4e", 0, 0.25, 0.2982], ["F", "4e", 0, 0.25, 0.9173], ["F", "16j", 0.2112, 0.0726, 0.1278]], "relaxed_in": "r²SCAN+U (U = 1.7 eV on Mn)", "starting_structure": "a guess, made by putting other elements into another crystal's structure, with its cell estimated from like compounds, by learned potentials and a fit to DFT's volumes"}, "ground_state": {"method": "r²SCAN+U", "program": "dft", "energy_above_hull_meV_per_atom": 0, "magnetic_order": "antiferromagnetic"}, "notes_on_the_results": {"notes": ["Every transition is moved up by 1.05 eV, which makes the least direct gap 4.51 eV, as in HSE06. The band gap in HSE06 is 4.46 eV, and without phonons nothing is absorbed between the two.", "The transition across r²SCAN+U's least direct gap, at Γ, is forbidden or nearly so: its Kane energy 2|p|²/m is under 0.01 eV. No transition at that point up to 3.0 eV higher has a mean Kane energy of 1 eV.", "Direct absorption that is under 1 per μm, but can still matter in a thick piece, begins at the least direct gap of 4.51 eV.", "Some polarisation reaches 1 per μm at 5.48 eV, and at 5.81 eV all of them do, a spread of 0.32 eV. By axis, it is first reached at 5.55 eV along a, 5.81 eV along b and 5.48 eV along c."]}, "run_times": {"this_property": ["HSE06 single point with band energies (18 atoms, 16 k-points, bands at 3 k-points, spin-polarised): 31 s on 32 vCPUs (Intel Xeon).", "r²SCAN+U single point with independent-particle optics, 2 runs (18 atoms, 5×5×5 k-mesh, spin-polarised): 32 s (1 k-point for the optics, 41 empty bands) and 15 min (70 empty bands, k·p interpolation between the k-points) on 16 vCPUs.", "Together these used 4.3 vCPU-hours."]}}